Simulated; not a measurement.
{"formula": "CoFe2(AsO4)2(OH)2·4H2O", "space_group": "P2_1/c", "property": "orbital make-up of the electronic states", "method": {"name": "r²SCAN+U (U = 2.3 eV on Co and 2.5 eV on Fe), with Löwdin's projections of the states", "program": "our DFT code", "known_error": "In our tests on eleven compounds of Cr to Ni, VASP's U, which acts on other orbitals than our DFT code's, gave the d states 1 to 9 points more of the valence edge, in one made the lowest empty state another band's, and moved the d states' centre up by up to 0.4 eV and the anion's p down by up to 0.6 in the five where those were compared, while another choice of orbitals often changes a share by 10 to 60% of itself."}, "notes": ["Our DFT code projects the states on free atoms' orbitals, made orthogonal by Löwdin's method, and our own script averages over energy, so counts and shares are approximate.", "A shell's centre is the mean energy of the middle 80% of its filled states, over all its element's atoms, and its marks are the means around their 10% and 90% points. Its count includes its share of the bonds, so a formally empty shell has one too.", "What a shell has below the lowest energy that is counted, as in the 2s bands of N, O and F, is left out, so its count can be short.", "Energies are from the valence-band top, and states are counted down to −12 eV, or −17 for As 4s. A shell may have gaps between its marks, so its centre is a mean and needn't be a level. Weight in a distant band can pull a mark far out, and the centre too.", "The U lowers the filled states of the shell that it acts on and raises the empty ones, so these figures depend on its size.", "The shares of the highest filled and the lowest empty state are means over any states that are degenerate with them. Those within 0.3 eV can differ, since a flatter band nearby can outweigh that state.", "The rest of the states lies in shells that aren't named, such as most elements' outer s, or in no orbital, as between the atoms. Most metals' empty p shells aren't projected on, so their neighbours' counts and shares take in part of that weight.", "The remaining notes are on the crystal's structure and ground state.", "In our tests on oxides, the gap in r²SCAN with a U missed measured ones by 0.5 eV on average, and was about as often too wide as too narrow.", "r²SCAN+U can choose the wrong magnetic order, or give one to a crystal that really has none."], "caution": "The crystal's structure or ground state is in some doubt; see the notes after the results.", "values": {"filled_shells": {"Co 3d": {"electrons_per_atom": 7.2, "centre_eV": -1.93, "lower_mark_eV": -5.0, "upper_mark_eV": -0.1}, "Fe 3d": {"electrons_per_atom": 5.6, "centre_eV": -6.21, "lower_mark_eV": -7.6, "upper_mark_eV": -2.3}, "H 1s": {"electrons_per_atom": 0.3, "centre_eV": -7.29, "lower_mark_eV": -8.2, "upper_mark_eV": -4.5}, "As 4s": {"electrons_per_atom": 0.5, "centre_eV": -9.19, "lower_mark_eV": -9.6, "upper_mark_eV": -7.0}, "As 4p": {"electrons_per_atom": 1.2, "centre_eV": -5.3, "lower_mark_eV": -7.0, "upper_mark_eV": -3.0}, "O 2p": {"electrons_per_atom": 5.1, "centre_eV": -3.62, "lower_mark_eV": -7.5, "upper_mark_eV": -1.3}}, "shares_within_0.3_eV_of_the_valence_band_top_percent": {"Co 3d": 83, "O 2p": 14, "H 1s": 1, "the rest": 1}, "shares_within_0.3_eV_of_the_conduction_band_bottom_percent": {"Fe 3d": 91, "O 2p": 7, "the rest": 1}, "shares_of_the_highest_filled_state_percent": {"Co 3d": 81, "O 2p": 17, "Fe 3d": 1, "the rest": 1}, "shares_of_the_lowest_empty_state_percent": {"Fe 3d": 90, "O 2p": 6, "As 4s": 1, "As 4p": 1, "the rest": 1}, "other_spins_edge_below_the_valence_band_top_eV": 0.28, "other_spins_edge_above_the_conduction_band_bottom_eV": 0.01, "top_and_bottom_have_opposite_spins": false}, "structure": {"cell": {"a": 10.297, "b": 9.607, "c": 5.582, "beta": 94.07}, "sites": [["Co", "2a", 0, 0, 0], ["Fe", "4e", 0.453, 0.1365, 0.3379], ["H", "4e", 0.0206, 0.745, 0.8206], ["H", "4e", 0.1266, 0.5514, 0.9504], ["H", "4e", 0.128, 0.2151, 0.2105], ["H", "4e", 0.2171, 0.5775, 0.7423], ["H", "4e", 0.4164, 0.6601, 0.5156], ["As", "4e", 0.2946, 0.0693, 0.8261], ["O", "4e", 0.0457, 0.1952, 0.1179], ["O", "4e", 0.1275, 0.5894, 0.7861], ["O", "4e", 0.147, 0.0035, 0.7564], ["O", "4e", 0.2927, 0.2452, 0.8194], ["O", "4e", 0.3531, 0.0072, 0.0985], ["O", "4e", 0.3995, 0.014, 0.6184], ["O", "4e", 0.4628, 0.7301, 0.4265]], "relaxed_in": "r²SCAN+U (U = 2.3 eV on Co and 2.5 eV on Fe)", "starting_structure": "a calculated one from the Materials Project"}, "ground_state": {"method": "r²SCAN+U", "program": "our DFT code", "energy_above_hull_meV_per_atom": 0, "magnetic_order": "ferrimagnetic", "kind_of_order_is_decided_in_this_method": false}, "notes_on_the_results": {"notes": ["The remaining notes are on the crystal's structure and ground state.", "Learned potentials relaxed some other structures of this formula and put them higher, and DFT didn't calculate them, so one may still be lower.", "The magnetic order is undecided, since the lowest states are too close to rank with confidence.", "The electrons with a U may settle in several states, and this is the lowest that a search found in this cell."]}, "run_times": {"this_property": ["Our DFT code, r²SCAN+U single point with density of states (58 atoms, 45 k-points, 360-point k-mesh for the density of states, spin-polarised): 12 min on 16 vCPUs (AMD EPYC)."]}}